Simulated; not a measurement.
{"formula": "LiNd4AgO8", "space_group": "Cmmm", "property": "Bader charges", "method": {"name": "r²SCAN, with Bader's analysis of the density", "program": "our DFT code", "known_error": "In our tests on ten compounds of lanthanides with 4f in the core, our DFT code's charge on the lanthanide was 0.03 to 0.08 e higher than VASP's, and no other element's differed by more."}, "notes": ["Sites are numbered by element in the order of the structure's list, and are given only where an element's atoms differ by 0.05 e or more.", "A Bader charge is not an oxidation state: in a salt it's usually smaller, and in an alloy it also counts how the atoms share the space.", "Our own script averages the atoms' charges, and gives any maximum of the density on a bond between two like atoms of a non-metal or metalloid to those atoms.", "The remaining notes are on the crystal's structure and ground state.", "Nd is calculated as trivalent, with its 4f electrons held in the core, so their moment and levels are left out. Its PAW file is pslibrary's, regenerated with an added f projector that was set by agreement with VASP.", "In our tests on oxides and fluorides of Cu or Ag that is beyond divalent, the gap in r²SCAN was typically 45 to 65% narrower than HSE06's, which may itself be too wide."], "values": {"mean_charges_e": {"Li": 0.9, "Ag": 1.02, "Nd": 2.18, "O": -1.33}, "charges_of_unlike_sites_e": {"O1": -1.41, "O2": -1.25}, "mean_basin_volumes_Å3": {"Li": 3.5, "Ag": 15.5, "Nd": 16.3, "O": 13.9}}, "structure": {"cell": {"a": 5.675, "b": 12.145, "c": 5.675}, "sites": [["Li", "2a", 0, 0, 0], ["Ag", "2c", 0.5, 0, 0.5], ["Nd", "4i", 0, 0.3506, 0], ["Nd", "4j", 0, 0.1496, 0.5], ["O", "8m", 0.25, 0.25, 0.2498], ["O", "8o", 0.2511, 0, 0.2511]], "relaxed_in": "r²SCAN", "starting_structure": "a calculated one, made by putting other elements into a structure from the Materials Project or the Crystallography Open Database and relaxing it with the learned potential PET-OMat"}, "ground_state": {"method": "r²SCAN", "program": "our DFT code", "energy_above_hull_meV_per_atom": 0, "magnetic_order_without_4f_moments": "none"}, "run_times": {"this_property": ["Our DFT code, r²SCAN single point with Bader charges (14 atoms, 200 k-points): 14 s on 4 vCPUs (AMD EPYC)."]}}